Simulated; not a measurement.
{"material": "amorphous In₃₆Sn₃₅Si₂₉ oxide", "family": "amorphous oxide semiconductors", "design": {"base": "In", "second": "Sn", "second_percent": 35, "third": "Si", "third_percent": 29, "fourth": null, "fourth_percent": 0}, "nominal_atomic_percent": {"In": 12.77, "O": 64.54, "Si": 10.28, "Sn": 12.41}, "method": "One cell of this glass, which learned potentials quenched from the melt and DFT then relaxed. One cell's values scatter about the glass's. Springs kept the hot anions from pairing. So fast a quench leaves more disorder than a real glass has, and the composition may really crystallise or unmix. VASP then calculated the cells in r²SCAN+rVV10 at one k-point, without spin. A cell counts as relaxed if no force is over 0.15 eV/Å. A learned potential proposes how the ions follow a strain or a field, and directions in which it slides are pinned. That can leave one cell's modulus a fifth too high. The moduli are Voigt's averages, an upper bound. Neighbours are counted within 1.32 times the cation's usual distance to its three nearest anions, and their means are over the cations. The mean bond length averages each kind of bond's median. The formation energy is from the elements' crystals and molecules, whose runs had their own cutoff and k-meshes, with no correction. The electrons' responses are plain r²SCAN's. ε∞ is from our DFT code, by perturbation theory on a 3×3×3 mesh, with the cells as VASP had relaxed them. The ions' part of κ is VASP's, with Born charges from a finite field at one k-point. The spectrum is VASP's, of independent electrons on a 3×3×3 mesh, with the empty bands raised by HSE06's shift. Tauc's line is fitted where α is 30,000 to 200,000 per cm, and no gap is given where it ends well below the cells' lowest transitions. The index is at 633 nm, from our DFT code's ε∞, with that spectrum's dispersion.", "check_against_measurements": {"summary": "Against measurements on dense films and bulk glasses of oxides and oxynitrides, this method's mean error, and its root-mean-square error in a change, were: density 1% low and 5% (45 cases); Young's modulus 18% low and 21% (29 cases); index 1% high and 3% (34 cases); dielectric constant κ 3% low and 37% (76 cases); Tauc gap 13% low and 23% (31 cases, and 1 with no value). Over amorphous materials of all sorts, they were 1% high and 2% for 50 bond lengths, and 1% high and 13% for 53 coordination numbers. No formation energy or thermal conductivity was compared. Those cases had ε∞ from VASP's finite field at one k-point, so the index and κ with our DFT code's ε∞ haven't been compared with measurements.", "properties": {"density": {"bar": "met", "least_change_taken_as_resolved": "12%"}, "Young's modulus": {"bar": "missed, with an error in a change of 21% (23% among films), against a bar of 11% and 64% for predicting no change", "least_change_taken_as_resolved": "26%"}, "refractive index": {"bar": "missed, with an error in a change of 4.1% among films, against a bar of 3.5% and 19% for predicting no change", "least_change_taken_as_resolved": "7%"}, "dielectric constant κ": {"bar": "missed, with an error in a change of 37% (45% among films), against a bar of 15% and 90% for predicting no change", "least_change_taken_as_resolved": "57%"}, "mean bond length": {"bar": "missed, with an error in a change of 2.7% among films, against a bar of 2% and 22% for predicting no change", "least_change_taken_as_resolved": "4%"}, "mean coordination number": {"bar": "missed, with an error in a change of 13% (15% among films), against a bar of 10% and 69% for predicting no change", "least_change_taken_as_resolved": "17%"}}}, "atoms_in_the_cell": {"In": 12, "O": 62, "Si": 10, "Sn": 12}, "density_g_per_cm3": 5.307, "youngs_modulus_gpa": 85.411, "mean_coordination": 5.206, "mean_bond_length_angstrom": 2.004, "formation_energy_ev_per_atom": -2.1, "static_dielectric_constant": 11.186, "refractive_index": 1.913, "bulk_modulus_gpa": 70.825, "shear_modulus_gpa": 32.875, "electronic_dielectric_constant": 3.535, "hse06_gap_between_levels_at_gamma_ev": 2.864, "failures": [], "structure_from_the_learned_potential": {"cubic_cell_side_angstrom": 10.867, "positions_angstrom": {"In": [[2.562, 0.159, 7.874], [7.146, 10.802, 7.221], [6.123, 2.394, 0.99], [1.598, 5.274, 1.092], [2.359, 5.599, 8.769], [1.946, 10.683, 4.295], [9.983, 1.597, 6.957], [3.612, 8.148, 2.822], [0.528, 8.173, 3.357], [5.479, 10.763, 3.96], [9.07, 4.585, 1.179], [0.396, 5.798, 6.162]], "O": [[1.512, 6.651, 10.293], [7.757, 5.429, 2.58], [3.847, 9.718, 4.764], [9.156, 3.818, 8.217], [7.798, 3.298, 0.157], [0.034, 10.052, 4.183], [2.954, 4.011, 7.407], [2.372, 7.369, 4.444], [6.063, 1.01, 5.691], [10.281, 9.579, 0.458], [1.946, 7.023, 7.208], [4.793, 9.835, 2.14], [8.885, 6.796, 0.77], [4.312, 4.952, 9.303], [7.44, 6.657, 4.836], [6.425, 9.741, 8.722], [9.016, 0.983, 5.024], [2.215, 3.675, 2.594], [3.879, 9.252, 7.951], [5.143, 4.235, 2.08], [2.867, 1.604, 4.213], [5.316, 7.284, 8.868], [4.499, 3.296, 5.051], [5.806, 6.028, 0.277], [4.746, 9.225, 10.533], [9.039, 0.817, 10.298], [6.536, 0.318, 0.608], [3.845, 2.016, 1.141], [10.518, 4.432, 10.544], [10.133, 7.778, 8.897], [1.77, 9.617, 6.425], [8.896, 0.531, 2.524], [2.321, 3.785, 10.63], [6.579, 8.935, 3.933], [7.567, 8.984, 6.165], [1.021, 10.182, 8.976], [5.715, 2.438, 9.778], [5.179, 7.591, 5.948], [0.134, 2.214, 8.939], [9.733, 10.254, 7.013], [5.696, 1.73, 2.987], [7.122, 3.423, 5.269], [1.128, 1.423, 6.431], [0.558, 4.778, 8.051], [1.291, 1.373, 0.668], [9.806, 4.678, 5.349], [0.58, 7.051, 1.701], [5.85, 3.146, 7.368], [8.083, 1.593, 7.829], [9.161, 8.385, 3.358], [6.94, 5.166, 8.92], [2.034, 9.448, 2.581], [5.586, 6.979, 2.62], [3.429, 6.279, 1.663], [3.03, 1.571, 9.552], [10.458, 7.819, 5.855], [8.605, 3.072, 3.12], [0.088, 2.14, 3.593], [3.802, 1.531, 7.052], [10.82, 4.617, 2.518], [1.395, 4.118, 4.944], [7.141, 8.919, 1.073]], "Si": [[5.695, 9.803, 0.831], [5.854, 2.67, 5.807], [0.799, 3.614, 3.463], [10.538, 3.83, 9.042], [2.573, 2.226, 0.137], [5.661, 5.853, 9.533], [6.58, 7.95, 5.261], [9.342, 1.696, 3.558], [4.982, 5.799, 1.646], [5.114, 8.877, 8.964]], "Sn": [[0.243, 8.797, 7.558], [8.158, 4.743, 4.384], [3.27, 8.218, 6.101], [10.584, 7.566, 10.816], [0.098, 0.546, 10.231], [8.493, 10.477, 0.864], [2.565, 2.746, 5.919], [4.221, 2.952, 8.56], [7.641, 7.427, 2.443], [9.276, 9.521, 5.119], [7.42, 3.22, 8.945], [3.993, 2.823, 3.036]]}}, "structure_relaxed_by_dft": {"cubic_cell_side_angstrom": 10.844, "positions_angstrom": {"In": [[2.551, 0.172, 7.848], [7.195, 10.753, 7.237], [6.132, 2.402, 0.998], [1.593, 5.257, 1.067], [2.386, 5.608, 8.733], [1.915, 10.668, 4.279], [9.952, 1.643, 6.905], [3.593, 8.133, 2.811], [0.512, 8.153, 3.324], [5.499, 10.71, 3.975], [9.059, 4.572, 1.193], [0.391, 5.787, 6.137]], "O": [[1.512, 6.653, 10.243], [7.756, 5.437, 2.606], [3.827, 9.696, 4.741], [9.15, 3.831, 8.173], [7.783, 3.332, 0.146], [0.003, 10.031, 4.168], [2.965, 4.012, 7.395], [2.34, 7.348, 4.426], [6.062, 0.968, 5.714], [10.234, 9.558, 0.417], [1.941, 7.026, 7.184], [4.8, 9.803, 2.162], [8.843, 6.78, 0.735], [4.323, 4.948, 9.296], [7.402, 6.551, 4.965], [6.415, 9.736, 8.744], [8.99, 1.005, 5.023], [2.22, 3.663, 2.588], [3.869, 9.262, 7.922], [5.133, 4.217, 2.072], [2.855, 1.599, 4.206], [5.284, 7.289, 8.857], [4.52, 3.282, 5.034], [5.813, 6.032, 0.284], [4.692, 9.229, 10.517], [9.029, 0.911, 10.344], [6.515, 0.333, 0.602], [3.843, 1.983, 1.152], [10.504, 4.451, 10.516], [10.083, 7.768, 8.858], [1.75, 9.612, 6.395], [8.836, 0.476, 2.562], [2.343, 3.764, 10.595], [6.594, 8.857, 3.937], [7.541, 8.939, 6.173], [1.002, 10.171, 8.947], [5.712, 2.437, 9.77], [5.136, 7.564, 5.946], [0.15, 2.229, 8.912], [9.687, 10.242, 6.993], [5.7, 1.707, 2.995], [7.166, 3.337, 5.276], [1.127, 1.445, 6.422], [0.574, 4.794, 8.024], [1.278, 1.377, 0.677], [9.822, 4.624, 5.289], [0.56, 7.023, 1.675], [5.844, 3.153, 7.357], [8.084, 1.587, 7.851], [9.129, 8.305, 3.354], [6.945, 5.183, 8.885], [2.015, 9.435, 2.559], [5.565, 6.956, 2.624], [3.412, 6.262, 1.641], [3.036, 1.541, 9.535], [10.408, 7.792, 5.846], [8.573, 3.06, 3.07], [0.082, 2.131, 3.577], [3.812, 1.539, 7.037], [10.803, 4.607, 2.501], [1.417, 4.12, 4.932], [7.108, 8.908, 1.041]], "Si": [[5.663, 9.801, 0.824], [5.859, 2.631, 5.808], [0.8, 3.608, 3.458], [10.53, 3.843, 9.01], [2.578, 2.202, 0.142], [5.666, 5.863, 9.512], [6.563, 7.877, 5.287], [9.306, 1.688, 3.545], [4.966, 5.781, 1.639], [5.086, 8.883, 8.953]], "Sn": [[0.226, 8.793, 7.531], [8.129, 4.719, 4.4], [3.247, 8.21, 6.075], [10.551, 7.54, 10.767], [0.095, 0.568, 10.197], [8.468, 10.469, 0.852], [2.579, 2.749, 5.908], [4.219, 2.95, 8.561], [7.609, 7.417, 2.38], [9.232, 9.464, 5.097], [7.412, 3.231, 8.915], [3.994, 2.796, 3.035]]}}, "run_times": ["r²SCAN response to a field in our DFT code, 4 runs (96 to 101 atoms): 29 to 34 s each on one H100."]}